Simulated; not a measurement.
{"formula": "TiGe2", "space_group": "Fddd", "property": "dilute substitutional solute", "of": {"solute": "Ga"}, "method": {"name": "r²SCAN supercell, relaxed in a fixed cell and corrected for its strain", "program": "dft", "known_error": "In pure non-magnetic metals, plain r²SCAN missed 22 measured heats of solution by 0.13 eV on average and up to 0.5, 32 changes of volume by 0.6 Å³ and up to 3.8, with transition metals' the worst, and 18 bindings with a vacancy by 0.07 eV and up to 0.2, and all three heats at saturation were 0.3 to 0.7 eV too high; no compound was checked."}, "notes": ["One atom of Ga took the place of one of Ge or Ti in a supercell of 48 atoms that repeats every 10.0 Å, and the atoms were relaxed in the fixed cell. Each of two unlike sites was calculated.", "No site between the atoms was calculated. Each relaxation kept its starting symmetry, so a lower form with less would have been missed. Zero-point motion and the entropy of vibrations are left out.", "The remaining notes are on the crystal's structure and ground state.", "A real form can lie above another if it is made at high pressure or temperature. DFT can also misrank two forms, as r²SCAN puts rutile above anatase, and hcp Co above bcc."], "caution": "The crystal's structure or ground state is in some doubt; see the notes after the results.", "values": {"replaces": "Ge", "heat_of_solution_from_its_element_eV": -0.03, "chemical_potential_of_the_replaced_atom_for_that_heat_from_its_element_eV": 0.0, "heat_of_solution_at_saturation_eV": 0.06, "change_of_volume_Å3_per_solute_atom": 0.7}, "structure": {"origin_choice": 2, "cell": {"a": 5.031, "b": 8.618, "c": 8.755}, "sites": [["Ti", "8a", 0.125, 0.125, 0.125], ["Ge", "16f", 0.125, 0.4572, 0.125]], "relaxed_in": "r²SCAN", "starting_structure": "a calculated one from the Materials Project"}, "ground_state": {"method": "r²SCAN", "program": "dft", "energy_above_hull_meV_per_atom": 48, "magnetic_order": "none"}, "notes_on_the_results": {"notes": ["Its heat of solution on Ge is −0.03 eV, counted from α-Ga (space group Cmce), so dissolving it gives off heat. That is for the growth of the host that favours the solute most, with a chemical potential, counted from the element at 0 K, of 0.00 eV for Ge, in equilibrium with solid Ti₅Ge₄ from the Materials Project. It would be 2.59 eV on Ti, in the growth that favours each. At saturation the heat on Ge is 0.06 eV, with chemical potentials, counted from the elements at 0 K, of −0.09 eV for Ga and 0.00 eV for Ge, in equilibrium with solid Ti₅Ge₄ from the Materials Project and solid TiGa₃ from the Materials Project. The higher that is, the less dissolves. The host lies 48 meV per atom above its competing phases, which set the chemical potentials. Its own atoms' are on average that much higher, and one element's may be several times that, which would shift the heats.", "Relaxing moves the nearest atoms: 5 Ti by 0.03 Å outwards on average; 5 Ge by 0.04 Å inwards on average. By the cell's stress and the host's bulk modulus, each atom of Ga would swell the crystal by 0.7 Å³, or 5% of a mean atom's volume. No moment was put on the solute.", "The remaining notes are on the crystal's structure and ground state.", "Another structure of this formula, one built by analogy with a form of HfGe₂, in space group Cmcm, lies 10 meV per atom below the crystal."]}, "run_times": {"this_property": ["Choice of a supercell: 3 s on 16 vCPUs (AMD EPYC).", "r²SCAN single point, 3 runs (6 atoms, 12×12×12 k-mesh): 22 to 30 s each on 4 vCPUs (AMD EPYC), summing to 79 s.", "r²SCAN single point, 4 runs (48 atoms): from 47 s (3×3×3 k-mesh, spin-polarised) to 4.1 min (6×6×6 k-mesh) on 16 vCPUs (AMD EPYC), summing to 8.3 min.", "r²SCAN relaxation in a fixed cell, 4 runs (48 atoms, 3×3×3 k-mesh): from 29 s (4 steps) to 64 s (5 steps) on 16 vCPUs (AMD EPYC), summing to 3.0 min.", "Together these used 3.1 vCPU-hours.", "Its runs, timed or not, include those on the perfect crystal, but not any shared ones behind its elements' energies and its competing phases."]}}